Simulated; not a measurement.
{"formula": "MnAu4In", "space_group": "P4/mmm", "property": "Mössbauer parameters", "of": {"nucleus": "197Au"}, "method": {"name": "r²SCAN", "program": "dft", "known_error": "Those of linear gold(I) were 11 to 38% too small, and those of square-planar gold(III) up to 1.9 mm/s off, most of all where the measured one is near zero. These runs use the DFT code's usual PAW data, as the ground state did."}, "notes": ["The hyperfine field rests on the calculated magnetic order, leaves out its orbital and dipolar parts, which can be as large, and isn't given as a value. It has hardly been tested at this nucleus, and may be several times off.", "Spin–orbit coupling is left out, which can move the gradients at and beside Au and In. In our tests it moved some heavy elements' by next to nothing, and Bi's in Bi₂Se₃ by over half.", "The gradients are those of the magnetic state, whose order, uneven filling of the orbitals or slight distortion can give a site a gradient or an asymmetry that the structure's symmetry forbids.", "The remaining notes are on the crystal's structure and ground state.", "r²SCAN can give a metal moments that are too large, or that the real one lacks, and can choose the wrong order."], "caution": "The crystal's structure or ground state is in some doubt; see the notes after the results.", "values": {"sites": {"Au1": {"isomer_shift_mm_per_s": null, "quadrupole_splitting_mm_per_s": -1.32, "Vzz_1e21_V_per_m2": -12.5, "asymmetry": 0, "Vzz_axis": "along c (along its bonds to Au and Mn)", "contact_hyperfine_field_T": null}, "Au2": {"isomer_shift_mm_per_s": null, "quadrupole_splitting_mm_per_s": -1.23, "Vzz_1e21_V_per_m2": -11.6, "asymmetry": 0, "Vzz_axis": "along c (along its bonds to Au and In)", "contact_hyperfine_field_T": null}}}, "structure": {"cell": {"a": 3.541, "c": 8.624}, "sites": [["Mn", "1a", 0, 0, 0], ["Au", "2g", 0, 0, 0.3276], ["Au", "2h", 0.5, 0.5, 0.1584], ["In", "1d", 0.5, 0.5, 0.5]], "relaxed_in": "r²SCAN", "starting_structure": "a calculated one from the Alexandria database"}, "ground_state": {"method": "r²SCAN", "program": "dft", "energy_above_hull_meV_per_atom": 38, "magnetic_order": "antiferromagnetic"}, "notes_on_the_results": {"notes": ["The parameters are for atoms at rest. Velocities are for the γ ray of 77.3 keV. The splitting has the sign of eQVzz, for the ground level's tabulated quadrupole moment Q of +547 mb (Stone, IAEA, INDC(NDS)-0833, 2021). A site's number counts its element's sites in the structure's order.", "At Au1 the isomer shift comes out as +1.96 mm/s.", "At Au1 the calculation gives a contact hyperfine field of size 37.8 T.", "At Au2 the isomer shift comes out as +1.78 mm/s.", "At Au2 the calculation gives a contact hyperfine field of size 109.6 T.", "By Löwdin's projections in the DFT code, Au1's d orbitals hold 9.71 electrons, and dxy + dx²−y² − (dxz + dyz)/2 − dz² is 0.00, with z along the axis of Vzz; Au2's d orbitals hold 9.73 electrons, and dxy + dx²−y² − (dxz + dyz)/2 − dz² is +0.03, with z along the axis of Vzz. These counts move charge from anions to cations, so they compare only between sites with like neighbours, and to about 0.03 electron. A positive imbalance makes Vzz more positive, but uneven p orbitals, which aren't counted, often outweigh it.", "The isomer shift is against a source in Pt, from the density at the nucleus by a straight line that is fitted to the measured shifts of 12 sites. It misses those by nearly a fifth of their range, so the shift isn't given as a value.", "The remaining notes are on the crystal's structure and ground state.", "Against the structure on which the magnetic orders were first compared, the lowest one's relaxation strains the crystal by up to 2.4%."]}, "run_times": {"this_property": ["r²SCAN single point with electric field gradients (12 atoms, 900 k-points, spin-polarised): 25 s on 16 vCPUs (Intel Xeon).", "r²SCAN single point with electric field gradients on a coarser k-mesh as a check (12 atoms, 392 k-points, spin-polarised): 33 s on 4 vCPUs (Intel Xeon).", "r²SCAN single point (12 atoms, 392 k-points, spin-polarised): 16 s on 16 vCPUs (AMD EPYC).", "Together these used 13 vCPU-minutes."]}}